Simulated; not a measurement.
{"formula": "TlCr(SO4)2", "space_group": "C2/m", "property": "magnetic ground state among collinear orders", "method": {"name": "r²SCAN+U (U = 1 eV on Cr)", "program": "dft", "known_error": "On oxides and halides with a U in our tests, it told rightly whether a magnet has a net moment or is an antiferromagnet in 158 of 184, missed measured ordered moments by 0.3 μB on average, and gave an order to 10 of 11 that really have none. Its competing phases and elements may have used any of our builds. Put on one zero, their energies agreed within 0.13 meV per atom in nine of ten, but about one magnetic run in fifty ended in another state."}, "notes": ["The moments are spins alone, and a site's is that within a sphere whose radius is about 0.4 of its atom's shortest bond.", "The values with spin–orbit coupling rest on a further run, with no atom moved and the spins started along c. All the others leave it out.", "In our tests on oxides, the gap in r²SCAN with a U missed measured ones by 0.5 eV on average, and was about as often too wide as too narrow."], "caution": "Some of these results are doubtful; see the notes after them.", "values": {"magnetic_order": "antiferromagnetic", "kind_of_order_is_decided_in_this_method": true, "net_moment_μB_per_formula_unit": 0.0, "site_moments_μB": {"Cr": [2.43, -2.43]}, "with_spin_orbit": {"sizes_of_spin_moments_μB": {"Cr": 2.42}}, "without_it_on_the_same_k_points": {"sizes_of_spin_moments_μB": {"Cr": 2.43}}, "list_of_orders": [{"order": "the ground state's order (spins opposed in half of the Cr–Cr pairs at 4.80 Å and all at 8.20 Å)", "energy_meV_per_magnetic_atom": -3.2}, {"order": "spins opposed in half of the Cr–Cr pairs at 4.80 Å and none at 8.20 Å", "energy_meV_per_magnetic_atom": -3.2}, {"order": "spins opposed in none of the Cr–Cr pairs at 4.80 Å and all at 8.20 Å", "energy_meV_per_magnetic_atom": 0.0}, {"order": "parallel spins", "energy_meV_per_magnetic_atom": 0}, {"order": "spins opposed in all of the Cr–Cr pairs at 4.80 Å and all at 8.20 Å", "energy_meV_per_magnetic_atom": 0.9}]}, "structure": {"cell": {"a": 8.093, "b": 5.157, "c": 8.197, "beta": 96.19}, "sites": [["Tl", "2a", 0, 0, 0], ["Cr", "2c", 0, 0, 0.5], ["S", "4i", 0.3756, 0, 0.6892], ["O", "4i", 0.2417, 0, 0.552], ["O", "4i", 0.3189, 0, 0.8509], ["O", "8j", 0.0181, 0.2661, 0.3278]], "relaxed_in": "r²SCAN+U (U = 1 eV on Cr)", "starting_structure": "a calculated one from the Alexandria database"}, "ground_state": {"method": "r²SCAN+U", "program": "dft", "energy_above_hull_meV_per_atom": 0}, "notes_on_the_results": {"notes": ["By their coarse meshes of k-points, the list's energies can be several meV off.", "Spins are opposed in half of the Cr–Cr pairs at 4.80 Å and in all at 5.16 Å. The spins form alternating (1 1 −1) layers, 3.9 Å apart.", "This is the lowest state found from seven collinear starts. The list's distances and energies, per Cr, are from rougher runs with fewer k-points, on the structure relaxed from parallel spins. With the full k-points, and relaxed only where that promised a gain, this state lies 3.2 meV per Cr below parallel spins. Relaxing this order promised next to no gain, so its structure is the one to which the parallel start relaxed. The list leaves out further states, from +1.0 up."]}}